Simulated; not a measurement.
{"formula": "RbInS2", "space_group": "C2/c", "property": "the gap in a hybrid whose exact exchange follows the crystal's screening at every distance", "method": {"name": "a range-separated dielectric-dependent hybrid, starting from the crystal as relaxed in r²SCAN+rVV10", "program": "dft", "run_in": "DD-RSH-CAM with spin–orbit coupling", "in_general": "DD-RSH-CAM (Chen et al., 2018, Phys. Rev. Materials 2, 073803) has full exact exchange at short range, and at long range a share 1/ε∞, by r²SCAN. Elements beyond Ni bring spin–orbit coupling, except beside some lanthanides. Zero-point motion is omitted. On 37 semiconductors without O or Cu, at measured cells, its mean error was 0.16 eV, and plain HSE06's 0.22. Many oxides' gaps are 0.5 to 1 eV too wide. The DFT code gives the permittivity, the screening and the levels. Our own scripts fit the range, and find the band edges, taking levels between the k-mesh's points from a like hybrid of shorter range."}, "values": {"band_gap_by_DD-RSH-CAM_in_eV": 4.25, "excess_of_the_least_direct_gap_over_the_band_gap_by_DD-RSH-CAM_in_eV": 0, "electronic_permittivity_by_r²SCAN": 4.03, "inverse_range_of_the_screening_in_Å⁻¹": 1.19}, "structure": {"cell": {"a": 11.079, "b": 11.079, "c": 15.595, "beta": 100.26}, "sites": [["Rb", "8f", 0.035, 0.1876, 0.3874], ["Rb", "8f", 0.2156, 0.4384, 0.1133], ["In", "8f", 0.1017, 0.1882, 0.6594], ["In", "8f", 0.1469, 0.4367, 0.8408], ["S", "4e", 0, 0.428, 0.25], ["S", "4e", 0, 0.9471, 0.25], ["S", "8f", 0.0467, 0.3129, 0.9391], ["S", "8f", 0.2031, 0.0627, 0.5623], ["S", "8f", 0.2404, 0.1878, 0.2495]], "relaxed_in": "r²SCAN+rVV10", "starting_structure": "a measured one from the Crystallography Open Database"}, "notes_on_the_results": {"notes": ["The DFT code calculated the crystal as relaxed in r²SCAN+rVV10, with no atom moved, and made its orbitals self-consistent in the dielectric-dependent hybrid DD-RSH-CAM. Here its share of exact exchange falls from 100% at short range to 24.8% at long range, and the rest is PBE's. The share is half way down when two electrons are 0.40 Å apart.", "The share at long range is the inverse of the electronic permittivity, which by perturbation theory in r²SCAN is 4.03, the mean of the principal values 3.81, 4.14 and 4.14.", "The inverse range, μ = 1.19 Å⁻¹, is fitted to the screening, as calculated at 2136 wavevectors in the random-phase approximation on r²SCAN's bands.", "Band gap in DD-RSH-CAM, with spin–orbit coupling: 4.25 eV, direct, at Γ. Without the coupling the band gap is 4.28 eV."]}, "run_times": {"this_calculation": ["r²SCAN DFPT permittivity and Born charges with their ground state (32 atoms, 18 k-points, further k-points of its own for the field's response): 50 s on 16 vCPUs (AMD EPYC).", "RPA@r²SCAN dielectric matrix at one q-point with its ground state (32 atoms, 1 k-point, 3,929 empty bands, 100 eV screening cutoff): 9.7 min on 16 vCPUs (Intel Xeon).", "DD-RSH-CAM single point (32 atoms, 9 k-points): 1.8 min on 32 vCPUs (AMD EPYC).", "DD-RSH-CAM's screened stand-in single point with band energies (32 atoms, 9 k-points, bands at 6 k-points): 7.8 min on 32 vCPUs (Intel Xeon).", "r²SCAN+SOC single point with band energies (32 atoms, 9 k-points, with a search for the band edges over many further k-points): 65 s on 16 vCPUs (Intel Xeon).", "DD-RSH-CAM+SOC single point (32 atoms, 9 k-points): 61 min on 32 vCPUs (Intel Xeon).", "Together these used 41 vCPU-hours."]}}